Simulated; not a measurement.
{"material": "La₀.₅Y₀.₅Ga₀.₂₅Sc₀.₇₅O₃/LaScO₃ on La₀.₅Y₀.₅Ga₀.₂₅Sc₀.₇₅O₃(001)", "family": "junctions of perovskite oxides", "design": {"substrate": "La0.5Y0.5Ga0.25Sc0.75O3", "face": "001", "first": "La0.5Y0.5Ga0.25Sc0.75O3", "second": "LaScO3"}, "junction": "La₀.₅Y₀.₅Ga₀.₂₅Sc₀.₇₅O₃/LaScO₃ on La₀.₅Y₀.₅Ga₀.₂₅Sc₀.₇₅O₃(001)", "structure": "perovskite", "substrate": "La₀.₅Y₀.₅Ga₀.₂₅Sc₀.₇₅O₃", "face": "(001)", "method": {"program": "dft", "version": "0.2.0 for most permittivities and relaxations of superlattices", "settings": "PAW at 520 eV. Each layer is relaxed in r²SCAN as a strained bulk crystal. Its band edges are those of a dielectric-dependent hybrid, which is PBE0 with its share of exact exchange set once to the inverse of the layer's electronic permittivity in r²SCAN. r²SCAN adds the shifts from a finer k-mesh and from spin–orbit coupling. The potentials at the atoms of an r²SCAN superlattice line up the two layers, whose middles are held while the interfaces relax, and the barriers are the mean of its two interfaces'."}, "check_against_measurements": {"summary": "The barrier for holes was compared with five measured junctions (Schafranek et al., 2011; Treske et al., 2015; Baniecki et al., 2017; Kim et al., 2019; Hoffmann et al., 2026), which are too few for a verdict. Two of the five are photoemission values that their authors think 0.3 and 0.4 eV too small, and two more junctions were left out since laboratories disagree. Its mean error was 0.58 eV in a value, more than the measured values' mean size of 0.34 eV, and 0.43 eV in a change between two junctions, which beats predicting no change (0.73 eV) only through one of the five. Two barriers calculated as 1.1 eV were measured as 0.16 and 0.30 eV, and one calculated as −0.54 eV as 0.15 eV. HSE06, which hadn't been chosen beforehand, did better on the same five, with 0.37 eV in a value and 0.16 eV in a change. The barrier for electrons did worse than predicting no change, with a mean error of 1.2 eV on six junctions, whose values were derived from valence offsets and gaps, or from tunnelling fits that their authors call underestimates (Kim et al., 2017 and 2019; Cho et al., 2021). Alloys and the gaps are unchecked.", "properties": {"barrier for holes": {"bar": "missed, with too few cases, an error in a change of 0.43 eV, against a bar of 0.35 and 0.73 for predicting no change, and an error in a value of 0.58 eV, against a bar of 0.17", "least_change_taken_as_resolved": "0.75 eV"}}, "failed": {"barrier for electrons": "an error in a change of 0.83 eV, against a bar of 0.13 and 0.27 for predicting no change"}}, "warnings": "An alloy is one small ordered cell, the interfaces are undoped, and the atoms don't vibrate. Whether a layer could be grown, or would relax its strain, separate or take another structure, is untested. Each bulk layer keeps a centre of inversion, so a ferroelectric is calculated unpolarised. The superlattice's free planes can polarise. In five junctions with a titanate, barring their moves in the plane changed the r²SCAN line-up by up to 0.05 eV. Relaxed in the DFT code's r²SCAN, eleven alloys' lattice constants lay from 0.1% below to 0.8% above the interpolated ones, so an alloy's strains can be out by that much. Two B cations in equal amounts are in rock-salt order, whose gap may be far from a random alloy's. The layers share an AO plane at one interface and a BO₂ plane at the other, and the barriers are the mean of the two. Those planes leave no charge even where the cations' valences differ, so any electron gas is left out.", "definitions": "The barrier for electrons is the second layer's conduction edge less the first's, and that for holes is the first's valence edge less the second's. Of the four methods, the last is the result, and the only one that the check against measurements speaks of. The substrate only sets the lattice in the plane. Strain is positive under tension, against a lattice that in an alloy is interpolated linearly between calculated ones.", "barriers_from_the_first_layer_into_the_second_eV": {"r²SCAN": {"electrons": -0.218, "holes": 0.009}, "HSE06": {"electrons": -0.206, "holes": 0.0}, "dielectric-dependent hybrid": {"electrons": -0.249, "holes": -0.046}, "that hybrid with spin–orbit coupling": {"electrons": -0.248, "holes": -0.046}}, "calculated_alignment": "between straddling and staggered, as one barrier is under 0.1 eV", "layers": [{"material": "La₀.₅Y₀.₅Ga₀.₂₅Sc₀.₇₅O₃", "is_an_ordered_model_of_an_alloy": true, "strains_along_the_cell_vectors_in_the_plane_percent": [0.0, 0.0], "principal_strains_in_the_plane_percent": [0.0, 0.0], "strain_along_the_growth_percent": 0.32, "mean_bonds_A": {"Ga–O": 2.012, "Sc–O": 2.094}, "mean_B_O_B_angles_degrees": {"in the plane": 146.5, "across the plane": 144.8}, "electronic_permittivity_r2scan": 4.48, "share_of_exact_exchange": 0.223, "orbitals_of_the_edges_r2scan": {"valence": {"O 2p": 0.968, "La 5p": 0.007, "La 5d": 0.01, "Y 4d": 0.008}, "conduction": {"O 2s": 0.005, "O 2p": 0.056, "Sc 3d": 0.572, "La 5d": 0.133, "La 4f": 0.197, "Y 4d": 0.029}}, "gap_eV": {"r²SCAN": 4.701, "HSE06": 6.028, "dielectric-dependent hybrid": 6.504, "that hybrid with spin–orbit coupling": 6.503}, "structure_before_relaxing_A": {"symbols": ["O", "O", "O", "O", "O", "O", "O", "O", "O", "O", "O", "O", "Ga", "Sc", "Sc", "Sc", "La", "Y", "La", "Y"], "cell": [[5.6, 0.0, 0.0], [0.0, 5.6, 0.0], [0.0, 0.0, 7.92]], "positions": [[1.26, 1.54, -0.19799], [4.06, 1.26, 0.19799], [1.54, 4.34, -0.19799], [4.34, 4.06, 0.19799], [0.280014, 0.0, 1.98], [2.519986, 2.8, 1.98], [1.26, 1.54, 4.15799], [4.06, 1.26, 3.76201], [1.54, 4.34, 4.15799], [4.34, 4.06, 3.76201], [-0.280014, 0.0, 5.94], [3.080014, 2.8, 5.94], [0.0, 0.0, 0.0], [2.8, 2.8, 0.0], [0.0, 0.0, 3.96], [2.8, 2.8, 3.96], [2.8, 0.0, 1.98], [0.0, 2.8, 1.98], [2.8, 0.0, 5.94], [0.0, 2.8, 5.94]]}, "structure_after_relaxing_A": {"symbols": ["O", "O", "O", "O", "O", "O", "O", "O", "O", "O", "O", "O", "Ga", "Sc", "Sc", "Sc", "La", "Y", "La", "Y"], "cell": [[5.6, 0.0, 0.0], [0.0, 5.6, 0.0], [0.054264, -0.064788, 7.94505]], "positions": [[1.13088, 1.597917, 7.506778], [4.015976, 1.140455, 0.399026], [1.638287, 4.394757, 7.546024], [4.523384, 3.937295, 0.438272], [0.52594, 0.259378, 1.928486], [2.146265, 2.907961, 1.97884], [1.115771, 1.683838, 4.505048], [3.933774, 1.074763, 3.56979], [1.72049, 4.460449, 4.37526], [4.538493, 3.851374, 3.440002], [5.128324, -0.324166, 6.016564], [3.507998, 2.627251, 5.96621], [-0.0, -0.0, -0.0], [2.8, 2.8, -0.0], [0.027132, -0.032394, 3.972525], [2.827132, 2.767606, 3.972525], [2.868896, -0.256726, 1.967803], [-0.056806, 2.493037, 1.911181], [2.785367, 0.191938, 5.977247], [0.11107, 3.042175, 6.033869]]}}, {"material": "LaScO₃", "is_an_ordered_model_of_an_alloy": false, "strains_along_the_cell_vectors_in_the_plane_percent": [-2.32, -2.32], "principal_strains_in_the_plane_percent": [-2.32, -2.32], "strain_along_the_growth_percent": 1.94, "mean_bonds_A": {"Sc–O": 2.084}, "mean_B_O_B_angles_degrees": {"in the plane": 148.1, "across the plane": 150.9}, "electronic_permittivity_r2scan": 4.65, "share_of_exact_exchange": 0.215, "orbitals_of_the_edges_r2scan": {"valence": {"O 2p": 0.959, "Sc 3p": 0.005, "La 5p": 0.011, "La 5d": 0.019, "La 4f": 0.006}, "conduction": {"O 2p": 0.027, "Sc 3d": 0.633, "La 5d": 0.115, "La 4f": 0.225}}, "gap_eV": {"r²SCAN": 4.492, "HSE06": 5.822, "dielectric-dependent hybrid": 6.209, "that hybrid with spin–orbit coupling": 6.209}, "structure_before_relaxing_A": {"symbols": ["O", "O", "O", "O", "O", "O", "O", "O", "O", "O", "O", "O", "Sc", "Sc", "Sc", "Sc", "La", "La", "La", "La"], "cell": [[5.6, 0.0, 0.0], [0.0, 5.6, 0.0], [0.0, 0.0, 8.221982]], "positions": [[1.26, 1.54, -0.205567], [4.06, 1.26, 0.205567], [1.54, 4.34, -0.205567], [4.34, 4.06, 0.205567], [0.279976, 0.0, 2.055496], [2.520024, 2.8, 2.055496], [1.26, 1.54, 4.316558], [4.06, 1.26, 3.905424], [1.54, 4.34, 4.316558], [4.34, 4.06, 3.905424], [-0.279976, 0.0, 6.166487], [3.079976, 2.8, 6.166487], [0.0, 0.0, 0.0], [2.8, 2.8, 0.0], [0.0, 0.0, 4.110991], [2.8, 2.8, 4.110991], [2.8, 0.0, 2.055496], [0.0, 2.8, 2.055496], [2.8, 0.0, 6.166487], [0.0, 2.8, 6.166487]]}, "structure_after_relaxing_A": {"symbols": ["O", "O", "O", "O", "O", "O", "O", "O", "O", "O", "O", "O", "Sc", "Sc", "Sc", "Sc", "La", "La", "La", "La"], "cell": [[5.6, 0.0, 0.0], [0.0, 5.6, 0.0], [0.0, 0.0, 8.264502]], "positions": [[1.138151, 1.664825, 7.83921], [3.938151, 1.135175, 0.425293], [1.661849, 4.464825, 7.83921], [4.461849, 3.935175, 0.425293], [0.518645, 0.139621, 2.066126], [2.281355, 2.939621, 2.066126], [1.138151, 1.664825, 4.557544], [3.938151, 1.135175, 3.706959], [1.661849, 4.464825, 4.557544], [4.461849, 3.935175, 3.706959], [5.081355, -0.139621, 6.198377], [3.318645, 2.660379, 6.198377], [0.0, -0.0, 0.0], [2.8, 2.8, 0.0], [0.0, -0.0, 4.132251], [2.8, 2.8, 4.132251], [2.861477, -0.211575, 2.066126], [-0.061477, 2.588425, 2.066126], [2.738523, 0.211575, 6.198377], [0.061477, 3.011575, 6.198377]]}}], "superlattice": {"thicknesses_A": {"La₀.₅Y₀.₅Ga₀.₂₅Sc₀.₇₅O₃": 21.8, "LaScO₃": 26.9}, "atoms_held": [1, 3, 6, 8, 11, 14, 17, 20, 23, 26, 29, 31, 34, 36, 39, 42, 45, 48, 51, 53, 56, 59, 63, 66, 70, 73, 76, 79, 82, 85, 89, 92, 95, 98, 102, 105, 108, 111, 115, 118], "structure_before_relaxing_A": {"symbols": ["O", "O", "O", "O", "O", "O", "O", "O", "O", "O", "O", "O", "O", "O", "O", "O", "O", "O", "O", "O", "O", "O", "O", "O", "O", "O", "O", "O", "O", "O", "O", "O", "O", "Ga", "Ga", "Ga", "Sc", "Sc", "Sc", "Sc", "Sc", "Sc", "Sc", "Sc", "La", "La", "La", "Y", "Y", "Y", "La", "La", "Y", "Y", "Y", "O", "O", "O", "O", "O", "O", "O", "O", "O", "O", "O", "O", "O", "O", "O", "O", "O", "O", "O", "O", "O", "O", "O", "O", "O", "O", "O", "O", "O", "O", "O", "O", "O", "O", "O", "O", "O", "O", "O", "Sc", "Sc", "Sc", "Sc", "Sc", "Sc", "Sc", "Sc", "Sc", "Sc", "Sc", "Sc", "Sc", "La", "La", "La", "La", "La", "La", "La", "La", "La", "La", "La", "La", "La"], "cell": [[5.6, 0.0, 0.0], [0.0, 5.6, 0.0], [0.149226, -0.178167, 48.708519]], "positions": [[1.225842, 1.484538, 48.270247], [1.13088, 1.597917, 7.506778], [1.185144, 1.533129, 15.451828], [4.07024, 1.075667, 8.344076], [4.124504, 1.010879, 16.289126], [1.733249, 4.281378, 48.309493], [1.638287, 4.394757, 7.546024], [1.692551, 4.329969, 15.491074], [4.577648, 3.872507, 8.383322], [4.631912, 3.807719, 16.328372], [0.52594, 0.259378, 1.928486], [0.580204, 0.19459, 9.873536], [0.634468, 0.129802, 17.818586], [2.146265, 2.907961, 1.97884], [2.200529, 2.843173, 9.92389], [2.254793, 2.778385, 17.86894], [1.115771, 1.683838, 4.505048], [1.170035, 1.61905, 12.450098], [1.224299, 1.554262, 20.395148], [3.933774, 1.074763, 3.56979], [3.988038, 1.009975, 11.51484], [4.042302, 0.945187, 19.45989], [1.72049, 4.460449, 4.37526], [1.774754, 4.395661, 12.32031], [1.829018, 4.330873, 20.26536], [4.538493, 3.851374, 3.440002], [4.592757, 3.786586, 11.385052], [4.647021, 3.721798, 19.330102], [5.128324, 5.275834, 6.016564], [5.182588, 5.211046, 13.961614], [3.507998, 2.627251, 5.96621], [3.562262, 2.562463, 13.91126], [3.616526, 2.497675, 21.85631], [0.0, -0.0, 0.0], [0.054264, 5.535212, 7.94505], [0.108528, 5.470424, 15.8901], [2.854264, 2.735212, 7.94505], [2.908528, 2.670424, 15.8901], [0.027132, 5.567606, 3.972525], [0.081396, 5.502818, 11.917575], [0.13566, 5.43803, 19.862625], [2.827132, 2.767606, 3.972525], [2.881396, 2.702818, 11.917575], [2.93566, 2.63803, 19.862625], [2.868896, 5.343274, 1.967803], [2.92316, 5.278486, 9.912853], [2.977424, 5.213698, 17.857903], [5.543194, 2.493037, 1.911181], [5.597458, 2.428249, 9.856231], [5.651722, 2.363461, 17.801281], [2.785367, 0.191938, 5.977247], [2.839631, 0.12715, 13.922297], [0.11107, 3.042175, 6.033869], [0.165334, 2.977387, 13.978919], [0.219598, 2.912599, 21.923969], [1.287377, 1.486658, 23.489721], [1.287377, 1.486658, 31.754223], [1.287377, 1.486658, 40.018725], [4.087377, 0.957008, 24.340306], [4.087377, 0.957008, 32.604808], [4.087377, 0.957008, 40.86931], [3.938151, 1.135175, 0.425293], [1.811075, 4.286658, 23.489721], [1.811075, 4.286658, 31.754223], [1.811075, 4.286658, 40.018725], [4.611075, 3.757008, 24.340306], [4.611075, 3.757008, 32.604808], [4.611075, 3.757008, 40.86931], [4.461849, 3.935175, 0.425293], [0.667871, -0.038546, 25.981139], [0.667871, -0.038546, 34.245641], [0.667871, -0.038546, 42.510143], [2.430581, 2.761454, 25.981139], [2.430581, 2.761454, 34.245641], [2.430581, 2.761454, 42.510143], [1.287377, 1.486658, 28.472557], [1.287377, 1.486658, 36.737059], [1.287377, 1.486658, 45.001561], [4.087377, 0.957008, 27.621972], [4.087377, 0.957008, 35.886474], [4.087377, 0.957008, 44.150976], [1.811075, 4.286658, 28.472557], [1.811075, 4.286658, 36.737059], [1.811075, 4.286658, 45.001561], [4.611075, 3.757008, 27.621972], [4.611075, 3.757008, 35.886474], [4.611075, 3.757008, 44.150976], [5.230581, 5.282212, 21.848888], [5.230581, 5.282212, 30.11339], [5.230581, 5.282212, 38.377892], [5.230581, 5.282212, 46.642394], [3.467871, 2.482212, 30.11339], [3.467871, 2.482212, 38.377892], [3.467871, 2.482212, 46.642394], [0.149226, 5.421833, 23.915013], [0.149226, 5.421833, 32.179515], [0.149226, 5.421833, 40.444017], [2.949226, 2.621833, 23.915013], [2.949226, 2.621833, 32.179515], [2.949226, 2.621833, 40.444017], [2.8, 2.8, -0.0], [0.149226, 5.421833, 28.047264], [0.149226, 5.421833, 36.311766], [0.149226, 5.421833, 44.576268], [2.949226, 2.621833, 28.047264], [2.949226, 2.621833, 36.311766], [2.949226, 2.621833, 44.576268], [3.010703, 5.210258, 25.981139], [3.010703, 5.210258, 34.245641], [3.010703, 5.210258, 42.510143], [0.087749, 2.410258, 25.981139], [5.687749, 2.410258, 34.245641], [5.687749, 2.410258, 42.510143], [2.887749, 0.033408, 21.848888], [2.887749, 0.033408, 30.11339], [2.887749, 0.033408, 38.377892], [2.887749, 0.033408, 46.642394], [0.210703, 2.833408, 30.11339], [0.210703, 2.833408, 38.377892], [0.210703, 2.833408, 46.642394]]}, "structure_after_relaxing_A": {"symbols": ["O", "O", "O", "O", "O", "O", "O", "O", "O", "O", "O", "O", "O", "O", "O", "O", "O", "O", "O", "O", "O", "O", "O", "O", "O", "O", "O", "O", "O", "O", "O", "O", "O", "Ga", "Ga", "Ga", "Sc", "Sc", "Sc", "Sc", "Sc", "Sc", "Sc", "Sc", "La", "La", "La", "Y", "Y", "Y", "La", "La", "Y", "Y", "Y", "O", "O", "O", "O", "O", "O", "O", "O", "O", "O", "O", "O", "O", "O", "O", "O", "O", "O", "O", "O", "O", "O", "O", "O", "O", "O", "O", "O", "O", "O", "O", "O", "O", "O", "O", "O", "O", "O", "O", "Sc", "Sc", "Sc", "Sc", "Sc", "Sc", "Sc", "Sc", "Sc", "Sc", "Sc", "Sc", "Sc", "La", "La", "La", "La", "La", "La", "La", "La", "La", "La", "La", "La", "La"], "cell": [[5.6, 0.0, 0.0], [0.0, 5.6, 0.0], [0.149226, -0.178167, 48.708519]], "positions": [[1.3246, 1.395631, 48.278102], [1.13088, 1.597917, 7.506778], [1.183603, 1.533497, 15.45585], [4.07024, 1.075667, 8.344076], [4.124158, 1.004838, 16.288176], [1.768863, 4.284139, 48.291435], [1.638287, 4.394757, 7.546024], [1.694469, 4.327043, 15.489232], [4.577648, 3.872507, 8.383322], [4.633614, 3.803585, 16.325236], [0.538855, 0.248866, 1.926275], [0.580204, 0.19459, 9.873536], [0.643285, 0.120461, 17.814371], [2.147849, 2.911093, 1.955931], [2.200529, 2.843173, 9.92389], [2.259843, 2.780818, 17.878401], [1.112825, 1.687088, 4.493556], [1.170035, 1.61905, 12.450098], [1.255568, 1.523759, 20.400288], [3.940011, 1.084576, 3.53454], [3.988038, 1.009975, 11.51484], [4.062894, 0.95152, 19.44178], [1.716435, 4.457971, 4.372177], [1.774754, 4.395661, 12.32031], [1.812646, 4.296949, 20.311289], [4.530399, 3.858668, 3.413443], [4.592757, 3.786586, 11.385052], [4.656093, 3.711189, 19.32096], [5.125275, 5.275369, 6.010591], [5.182588, 5.211046, 13.961614], [3.507909, 2.624669, 5.956935], [3.562262, 2.562463, 13.91126], [3.650754, 2.478335, 21.892293], [0.032365, -0.015378, -0.020858], [0.054264, 5.535212, 7.94505], [0.110557, 5.465391, 15.888805], [2.854264, 2.735212, 7.94505], [2.909204, 2.66899, 15.893658], [0.028189, 5.56575, 3.957258], [0.081396, 5.502818, 11.917575], [0.134617, 5.427719, 19.859723], [2.825685, 2.772543, 3.954858], [2.881396, 2.702818, 11.917575], [2.959966, 2.633294, 19.881505], [2.877961, 5.35598, 1.918432], [2.92316, 5.278486, 9.912853], [2.98318, 5.211004, 17.860099], [5.540742, 2.487381, 1.908419], [5.597458, 2.428249, 9.856231], [5.65691, 2.353865, 17.791888], [2.782843, 0.192309, 5.967573], [2.839631, 0.12715, 13.922297], [0.11297, 3.041972, 6.030354], [0.165334, 2.977387, 13.978919], [0.25602, 2.91572, 21.875054], [1.227402, 1.534627, 23.403494], [1.287377, 1.486658, 31.754223], [1.287305, 1.486014, 40.02174], [4.03804, 0.943861, 24.33879], [4.087377, 0.957008, 32.604808], [4.086849, 0.960066, 40.883154], [4.085327, 1.175057, 0.364663], [1.745398, 4.25131, 23.449604], [1.811075, 4.286658, 31.754223], [1.809754, 4.288394, 40.024651], [4.567113, 3.788553, 24.394773], [4.611075, 3.757008, 32.604808], [4.608527, 3.759616, 40.884058], [4.534712, 3.950615, 0.394768], [0.665916, -0.01663, 25.965406], [0.667871, -0.038546, 34.245641], [0.659357, -0.033457, 42.530056], [2.416208, 2.756796, 25.976903], [2.430581, 2.761454, 34.245641], [2.427005, 2.761011, 42.51967], [1.2915, 1.485329, 28.479921], [1.287377, 1.486658, 36.737059], [1.270908, 1.495734, 45.018787], [4.090384, 0.962313, 27.628171], [4.087377, 0.957008, 35.886474], [4.070101, 0.946998, 44.188939], [1.812132, 4.290678, 28.464815], [1.811075, 4.286658, 36.737059], [1.808701, 4.29398, 45.005557], [4.609953, 3.761259, 27.624168], [4.611075, 3.757008, 35.886474], [4.604823, 3.759083, 44.179041], [5.190402, 5.127912, 21.871596], [5.231951, 5.282779, 30.11181], [5.230581, 5.282212, 38.377892], [5.25518, 5.284841, 46.705203], [3.466766, 2.484439, 30.113465], [3.467871, 2.482212, 38.377892], [3.442339, 2.504094, 46.645816], [0.122191, 5.435574, 23.897535], [0.149226, 5.421833, 32.179515], [0.147608, 5.423539, 40.453716], [2.948694, 2.635368, 23.899882], [2.949226, 2.621833, 32.179515], [2.947556, 2.622861, 40.450246], [2.804568, 2.78183, -0.023666], [0.150521, 5.427754, 28.043704], [0.149226, 5.421833, 36.311766], [0.146158, 5.424051, 44.607374], [2.946075, 2.621792, 28.045145], [2.949226, 2.621833, 36.311766], [2.935194, 2.623286, 44.587082], [3.009239, 5.206577, 26.002569], [3.010703, 5.210258, 34.245641], [3.006824, 5.212536, 42.524251], [0.080057, 2.421716, 25.971245], [5.687749, 2.410258, 34.245641], [5.681614, 2.413436, 42.532174], [2.880455, 0.072774, 21.906739], [2.887921, 0.034825, 30.113628], [2.887749, 0.033408, 38.377892], [2.88877, 0.022819, 46.639649], [0.208811, 2.834986, 30.112445], [0.210703, 2.833408, 38.377892], [0.196779, 2.828625, 46.696054]]}}, "run_times": ["r²SCAN relaxation of a strained layer in the DFT code, 4 runs (20 atoms): 35 to 139 s each on 16 vCPUs (Intel Xeon).", "r²SCAN bands and permittivity of a strained layer in the DFT code, 2 runs (20 atoms): 124 to 229 s each on 16 vCPUs (Intel Xeon).", "r²SCAN, HSE06, dielectric-dependent hybrid and spin–orbit levels of a strained layer in the DFT code, 2 runs (20 atoms): 329 to 498 s each on 16 vCPUs (Intel Xeon).", "r²SCAN relaxation of the superlattice (120 atoms): 247 s on 16 vCPUs (Intel Xeon)."]}